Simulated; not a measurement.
{"formula": "C10H14N2O6", "space_group": "C2", "property": "Bader charges", "method": {"name": "r²SCAN+rVV10, with Bader's analysis of the density", "program": "our DFT code", "known_error": "In our tests on over 100 crystals, our DFT code's and VASP's mean charges of an element differed by 0.01 e in the median, and by about 0.3 e at most, in perchlorates, where our DFT code's match a calculation with all the electrons."}, "notes": ["Sites are numbered by element in the order of the structure's list, and are given only where an element's atoms differ by 0.05 e or more.", "A Bader charge is not an oxidation state: in a salt it's usually smaller, and in an alloy it also counts how the atoms share the space.", "Our own script averages the atoms' charges, and gives any maximum of the density on a bond between two like atoms of a non-metal or metalloid to those atoms.", "The remaining notes are on the crystal's structure and ground state.", "In a crystal of molecules, the gap in r²SCAN+rVV10 was typically 35 to 45% narrower than by G₀W₀ in our tests."], "structure": {"cell": {"a": 19.642, "b": 6.779, "c": 8.702, "beta": 113.65}, "sites": [["C", "4c", 0.0051, 0, 0.2461], ["C", "4c", 0.0297, 0.6013, 0.1992], ["C", "4c", 0.0278, 0.6582, 0.7637], ["C", "4c", 0.0794, 0.7439, 0.1817], ["C", "4c", 0.1001, 0.9057, 0.6876], ["C", "4c", 0.109, 0.097, 0.1838], ["C", "4c", 0.1765, 0.7095, 0.5983], ["C", "4c", 0.1775, 0.899, 0.829], ["C", "4c", 0.1878, 0.4918, 0.6376], ["C", "4c", 0.226, 0.8515, 0.7327], ["H", "4c", 0.0389, 0.4469, 0.1856], ["H", "4c", 0.0664, 0.5538, 0.7489], ["H", "4c", 0.076, 0.2001, 0.086], ["H", "4c", 0.0868, 0.0542, 0.6347], ["H", "4c", 0.15, 0.0278, 0.1472], ["H", "4c", 0.1411, 0.4111, 0.5445], ["H", "4c", 0.1357, 0.1758, 0.3024], ["H", "4c", 0.1791, 0.7773, 0.9132], ["H", "4c", 0.1915, 0.3113, 0.8218], ["H", "4c", 0.1844, 0.7355, 0.4827], ["H", "4c", 0.2176, 0.5876, 0.2699], ["H", "4c", 0.2389, 0.4447, 0.6261], ["H", "4c", 0.2376, 0.0471, 0.0257], ["H", "4c", 0.2211, 0.2858, 0.1853], ["O", "4c", 0.0043, 0.1738, 0.7307], ["O", "4c", 0.1009, 0.767, 0.5681], ["O", "4c", 0.1343, 0.7068, 0.1501], ["O", "4c", 0.1914, 0.4542, 0.8023], ["O", "4c", 0.1954, 0.0778, 0.9187], ["O", "4c", 0.2375, 0.0218, 0.6523], ["N", "4c", 0.0403, 0.8511, 0.7402], ["N", "4c", 0.0621, 0.9401, 0.2013]], "relaxed_in": "r²SCAN+rVV10", "starting_structure": "a measured one from the Crystallography Open Database"}, "values": {"mean_charges_e": {"C": 0.7, "H": 0.2, "O": -1.2, "N": -1.29}, "charges_of_unlike_sites_e": {"C1": 1.94, "C2": 0.06, "C3": 0.42, "C4": 1.36, "C5": 0.87, "C6": 0.31, "C7": 0.46, "C8": 0.54, "C9": 0.5, "C10": 0.54, "H1": 0.12, "H2": 0.16, "H3": 0.06, "H4": 0.1, "H5": 0.1, "H6": 0.05, "H7": 0.06, "H8": 0.07, "H9": 0.64, "H10": 0.06, "H11": 0.63, "H12": 0.05, "H13": 0.63, "H14": 0.04, "O1": -1.23, "O2": -1.1, "O3": -1.26, "O4": -1.2, "O5": -1.2, "O6": -1.18}, "mean_basin_volumes_Å3": {"C": 7.0, "H": 5.1, "O": 16.0, "N": 10.9}}, "ground_state": {"method": "r²SCAN+rVV10", "program": "our DFT code", "energy_above_hull_meV_per_atom": 217, "magnetic_order": "none"}, "notes_on_the_results": {"notes": ["The basins leave out 2% of the cell, where the density is under 0.001 electrons per bohr³.", "The remaining notes are on the crystal's structure and ground state.", "Its volume ends 6% smaller than in the measured structure from which it began. The calculation leaves out thermal and zero-point expansion."]}, "run_times": {"this_property": ["Our DFT code, r²SCAN+rVV10 single point with Bader charges (64 atoms, 80 k-points): 33 s on 16 vCPUs (AMD EPYC)."]}}